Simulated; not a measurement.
{"formula": "Nb2AuSn", "space_group": "I4/mmm", "property": "relaxed structure and formation energy", "method": {"name": "r²SCAN", "program": "our DFT code", "known_error": "On alloys and other crystals with few anions or none in our tests, it missed measured formation enthalpies by 0.05 eV per atom and volumes by 1.5% on average. Its competing phases and elements may have used any of our builds. Put on one zero, their energies agreed within 0.13 meV per atom in nine of ten, but about one magnetic run in fifty ended in another state."}, "notes": ["A learned potential took the relaxation's first steps, and DFT finished it. No distortion of lower symmetry was looked for, except any that an order of spins or orbitals brings, so the crystal may be unstable against one.", "The values with spin–orbit coupling rest on a further run, with no atom moved. All the others leave it out. In our tests on six compounds, our DFT code and VASP differed by 0.01 eV per atom on average in the coupling's effect on the formation energy.", "The hull is built from a list of measured and predicted phases of these elements, in the same method. Most of those were relaxed by a learned potential and then loosely by DFT, which in a few left the potential's cell as it was.", "In our tests the cohesive energies of 22 transition metals missed by 0.4 eV per atom on average, and a compound carries its elements' errors in proportion.", "The states at the Fermi level are averaged over about 0.1 eV.", "The formation energy is relative to bcc Nb, fcc Au and grey Sn.", "Our list of phases has no other structure of this formula, so none was compared.", "r²SCAN puts grey tin, the reference for Sn, about 0.1 eV per atom too far below white tin, the metal (against the real difference in Mehl et al., arXiv:2010.07168). So a metal's formation energy can be about 0.1 eV too high for each Sn atom, as our fit to measured intermetallics also finds, with a wide scatter. That changes its energy above the hull only where elemental Sn is a competing phase."], "values": {"formation_energy_eV_per_atom": -0.21, "energy_above_hull_meV_per_atom": 0, "cohesive_energy_eV_per_atom": 5.1, "band_gap_eV": 0.0, "states_at_fermi_level_per_eV_per_atom": 0.3, "unenhanced_sommerfeld_coefficient_mJ_per_K2_per_mol_of_atoms": 0.72, "density_g_per_cm3": 11.4, "volume_Å3_per_atom": 18.27, "magnetic_order": "none", "formation_energy_with_spin_orbit_eV_per_atom": -0.23, "band_gap_with_spin_orbit_eV": 0.0, "states_at_fermi_level_with_spin_orbit_per_eV_per_atom": 0.3, "dimensions_of_bonding": 3, "is_polar": false, "nearest_neighbours_Å": {"Au–Sn": 2.87, "Nb–Nb": 2.87}, "neighbours": {"Nb": "4 Nb at 2.87 Å, 4 Au at 3.01 Å and 4 Sn at 3.01 Å [cuboctahedron]", "Au": "4 Sn at 2.87 Å and 8 Nb at 3.01 Å [cuboctahedron]", "Sn": "4 Au at 2.87 Å and 8 Nb at 3.01 Å [cuboctahedron]"}, "lowest_mixture_of_other_formulas": [{"formula": "Nb3Sn", "space_group": "Pm-3n", "share_of_atoms": 0.571, "formation_energy_eV_per_atom": -0.226, "structure_is_from": "the Materials Project"}, {"formula": "NbAu2", "space_group": "P6/mmm", "share_of_atoms": 0.214, "formation_energy_eV_per_atom": -0.168, "structure_is_from": "the Materials Project"}, {"formula": "AuSn", "space_group": "P6_3/mmc", "share_of_atoms": 0.214, "formation_energy_eV_per_atom": -0.13, "structure_is_from": "the Materials Project"}], "energy_above_that_mixture_meV_per_atom": -17}, "structure": {"cell": {"a": 4.06, "c": 8.867}, "sites": [["Nb", "4d", 0, 0.5, 0.25], ["Au", "2a", 0, 0, 0], ["Sn", "2b", 0, 0, 0.5]], "relaxed_in": "r²SCAN", "before_relaxation": {"source": "a calculated one from the Alexandria database", "space_group": "I4/mmm", "cell": {"a": 4.084, "c": 8.923}, "sites": [["Nb", "4d", 0, 0.5, 0.25], ["Au", "2a", 0, 0, 0], ["Sn", "2b", 0, 0, 0.5]]}}, "notes_on_the_results": {"notes": ["The relaxed crystal is itself among the listed phases, one from Alexandria.", "No lower state came from starting with parallel spins."]}, "run_times": {"relaxation_and_ground_state": ["The learned potential PET-MAD, first guess at the structure, which DFT may not use (4 atoms): 18 s on 4 vCPUs (AMD EPYC).", "Our DFT code, r²SCAN single point, 4 runs (4 atoms): from 6 s (128 k-points, spin-polarised) to 7 s (432 k-points, spin-polarised, light settings) on 4 vCPUs (AMD EPYC), summing to 25 s.", "Our DFT code, r²SCAN relaxation (4 atoms, 512 k-points, 5 steps): 11 s on 4 vCPUs (AMD EPYC).", "Our DFT code, r²SCAN relaxation (4 atoms, 3,200 k-points, 5 steps): 11 s on 16 vCPUs (AMD EPYC).", "Our DFT code, r²SCAN single point with band energies (4 atoms, 600 k-points, bands at 278 k-points): 12 s on 4 vCPUs (AMD EPYC).", "Our DFT code, r²SCAN single point with density of states (4 atoms, 2,025 k-points): 12 s on 4 vCPUs (AMD EPYC).", "Our DFT code, r²SCAN+SOC single point with density of states (4 atoms, 2,025 k-points): 23 s on 16 vCPUs (AMD EPYC).", "Together these used 14 vCPU-minutes."]}}